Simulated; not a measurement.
{"fragment": "CO", "formula": "CO", "covered_by": "CO*, 12 in the cell, or 9.7 a nm²", "face": "tetragonal MoSi₂(112)", "about": "Part of a network of reactions for the thermal atomic layer deposition of MoSi2 on itself. The slab was cut from the crystal at rev-vdW-DF2's lattice (a = 3.215, c = 7.867 Å), and is 8.3 Å thick, with its lowest 57% of atoms held and Si outermost. In rev-vdW-DF2 it had the lowest surface energy of 19 endings of 9 low-index faces that aren't polar, each in its smallest cell, at chemical potentials midway between those of the film's equilibria with its two neighbouring solids. In rev-vdW-DF2's tests of this slab with Cl, CO and an adatom, a finer k-mesh than the energies' moved an energy of adsorption by up to 0.02 eV (1.8%), a wider cell (where the site was the same) by 0.03 eV (2.3%), and more held layers by 0.09 eV (7.4%), where the percentages are of those energies' mean size. Its outer atoms shift off their symmetric places, in patterns that lie within 0.02 eV a cell of one another. The film is taken to be this form of the crystal, though it may grow in another, or be amorphous.", "method": "Plane-wave PAW DFT in our DFT code. rev-vdW-DF2 made the structures and vibrations, from starts that learned potentials proposed, and r²SCAN+rVV10, optB88-vdW and RPBE are single points on those structures. optB88-vdW is close kin to rev-vdW-DF2, so their agreement shows little. RPBE has no dispersion, so it binds large fragments too weakly, to the slab and to each other. A star marks what is adsorbed. Energies are electronic, with no zero-point energy unless they say so. PET-MAD ran with D3 dispersion. The slab is Mo24Si60, with its lowest 48 atoms held, in a cell of 1.24 nm² by 25 Å, with a dipole correction. Its k-mesh is 2×2 shifted for structures and 3×3 for energies, which are extrapolated from a Gaussian smearing of 0.2 eV. Each energy had a search for lower electronic states. rev-vdW-DF2's also tested for a magnet, and the other methods have spin only where it found one. In a bond or a structure the slab's atoms are marked (s) and the layer's (l), and z is from the slab's highest atom under the layer alone. Atoms count as bonded within 1.22 times the sum of their covalent radii plus 0.1 Å, and hollows of different stacking aren't told apart. Wavenumbers are with the slab held still, so by the reduced mass the stretch of a bond to one of its atoms is too low, by up to about half where that atom is much the lighter. The layer is held still too, so the stretch of a heavy atom's bond to one of its light atoms can be several times too low. The layer's copies are spectators, and whatever the equation names is added to them. Every structure has that same count, which stay whole on the slab but are arranged anew, and its energy is taken against the layer alone, as its own search arranged it, which needn't be the lowest way. What is added can squeeze the spectators into the rest of a small cell, which can cost more than on a wide face at this coverage. Only a metal atom that is added, bare or in a complex, may bond to spectators, and not if one of its ligands is their like. Any other bond to one counts as another species, and so as another step. Whether such a layer would form, or last at a process's temperature, isn't tested here.", "the_layer_alone_in_rev-vdW-DF2": {"copies_by_their_bonds": {"C to 2 Si": 5, "C to 1 Mo": 3, "C to 1 Mo and 1 Si": 2, "C to 2 Si; O to 1 Si": 1, "C to 1 Si": 1}, "it_rebuilds_the_face": "It moves atoms of the slab by up to about 1.7 Å."}, "known_errors": ["Against 9 binding energies of H, O and small molecules on Ru, Rh and Ir, derived from measurements, the mean absolute error was 0.33 eV (29% of the mean size) in rev-vdW-DF2, 0.49 (43%) in r²SCAN+rVV10, 0.33 (29%) in optB88-vdW and 0.29 (25%) in RPBE. In rev-vdW-DF2, all of them were too strong. RPBE's error is mostly that of NH₃ and two alkanes, which it binds too weakly or not at all. In rev-vdW-DF2, 7 differences between them of over 0.2 eV (0.61 on average) were 25% off, and 100% had the right sign. So rev-vdW-DF2 missed our pass mark (0.2 eV and 25%, with differences under 50% off and 85% right in sign). Trends between faces are barely tested. No measured case had a halogen, a precursor or a large ligand, or was on Mo or a compound.", "That check is of clean faces. Among spectators only two values were checked, water's binding among O on Ru and CO's barrier to burning among O on Rh (with 0.44 of a layer, against the measured 0.5), and the mean absolute error was 0.18 eV (20% of the mean size) in rev-vdW-DF2, 0.33 (37%) in r²SCAN+rVV10, 0.18 (21%) in optB88-vdW and 0.27 (30%) in RPBE. These are too few for a pass.", "A lower arrangement may exist. A fragment that is no step's reactant has seldom had such a start.", "Of 161 random states and tops on covered faces, a search twice as long from another seed found one lower by over 0.1 eV for 29 (18%), by 1.12 eV at most, and only a higher one for 25. It found one for 1 of the 2 that had none.", "In 14 random cases with no spin in the narrower cells, VASP's r²SCAN+rVV10 gave the saddles' heights over their two ends within 0.008 eV of this program's on average (1.0% of their mean size), and 0.04 eV at worst."], "search": "The learned potential PET-MAD relaxed 124 starts, and then 64 changes to the lowest. Some were set aside, as two spectators came within bonding distance (25 starts); it bonded to a spectator (6 starts); a spectator rose out of contact with the slab (1 start). Another learned potential relaxed the lowest again. DFT relaxed 4 of the proposed structures.", "reaction": "CO(g) → CO*", "its_energy_eV": {"clean": {"rev-vdW-DF2": -0.76, "r²SCAN+rVV10": -0.72, "optB88-vdW": -0.73, "RPBE": -0.32}}, "in_rev-vdW-DF2": {"bonded": "C to 2 Si; O to 1 Si", "bonded_on_the_clean_face": "C to 1 Mo", "bonds_to_the_slab_Å": {"C1–Si(s)": [1.84, 1.85], "O2–Si(s)": [1.7]}, "own_bonds_Å": {"C1–O2": 1.38}, "bader_charge_e": -2.32, "bader_charges_e": {"C1": -1.01, "O2": -1.31}, "work_function_eV": {"the_layer_alone": 5.79, "with_it": 5.7}, "to_the_nearest_spectators_Å": ["O2–C(l) 2.62", "O2–C(l) 3.00", "C1–C(l) 3.01"], "structure_Å": "C1 0.00 0.00 0.40; O2 0.36 1.19 1.01; Si(s) -1.21 -0.33 -0.95; Si(s) 1.32 -1.03 -0.38; Si(s) 1.25 2.21 -0.02; C(l) -2.12 2.00 1.24; C(l) 2.01 3.69 1.14; C(l) -0.08 -3.01 0.36"}, "notes_on_the_results": {"doubts": ["CO*, with the layer, moves an atom of the slab by about 1.74 Å, so it doesn't simply lie on the face as that was cut."]}, "run_times": ["a search for a fragment's layers with the learned potential PET-MAD (128 atoms): 5,764 s on 16 vCPUs (AMD EPYC).", "anneals by molecular dynamics, and relaxations with a learned potential, and not DFT (108 atoms): 107 s on one shared H100.", "relaxations with a learned potential, and not DFT, 2 runs (108 to 110 atoms): 2 to 3 s each on one shared H100.", "rev-vdW-DF2 relaxation of a slab in our DFT code, 9 runs (108 to 110 atoms): 135 to 535 s each on 16 vCPUs (AMD EPYC, Intel Xeon).", "rev-vdW-DF2 single point on a slab in our DFT code, with a search for lower electronic states, 5 runs (108 to 110 atoms): 36 to 797 s each on 16 vCPUs (AMD EPYC, Intel Xeon).", "a search for a fragment's poses with the learned potential PET-MAD (86 atoms): 204 s on 16 vCPUs (AMD EPYC).", "a search for a fragment's poses among spectators with the learned potential PET-MAD (110 atoms): 1,002 s on 16 vCPUs (Intel Xeon).", "r²SCAN+rVV10 single point on a slab in our DFT code, with a search for lower electronic states, 3 runs (108 to 110 atoms): 123 to 433 s each on 16 vCPUs (AMD EPYC, Intel Xeon).", "optB88-vdW single point on a slab in our DFT code, with a search for lower electronic states, 3 runs (108 to 110 atoms): 57 to 129 s each on 16 vCPUs (AMD EPYC, Intel Xeon).", "RPBE single point on a slab in our DFT code, with a search for lower electronic states, 3 runs (108 to 110 atoms): 36 to 50 s each on 16 vCPUs (AMD EPYC).", "rev-vdW-DF2 force constants of an adsorbate by finite differences in our DFT code (110 atoms): 371 s on 16 vCPUs (Intel Xeon)."]}